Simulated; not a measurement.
{"material": "amorphous Er₂Si₂O₇ on 4H-SiC", "family": "amorphous insulators on GaN and silicon carbide", "design": {"channel": "4H-SiC", "host": "Er", "guest": "Si", "share": 0.5, "nitrogen": 0}, "what": "one periodic stack of amorphous Er₂Si₂O₇ and 4H-SiC(0001), with two interfaces", "formula": "Er18C120H24O75Si138", "method": "Quenched from the melt with the learned potential PET-MAD, and partly relaxed in r²SCAN (our DFT code) with the channel's inner planes held. The barriers use this stack's line-up, HSE06 edges for the channel, and dielectric-dependent PBE0 edges for the vibrating glass. The channel is two mirrored halves, whose backs are capped with hydrogen and face each other across a gap.", "check_against_measurements": {"summary": "Barriers for holes were compared with 18 photoemission values from three groups, mostly of simple oxides on GaN. A change of insulator within one group's values was 0.63 eV off, against 1.03 eV for predicting no change, but among the metal oxides alone it was hardly better than predicting no change. Barriers for electrons failed the same check (1.6 eV off, no better than no change), and oxynitrides, the interface's own dipole and the other properties are unchecked.", "properties": {"barrier for holes": {"bar": "missed, with an error in a change of 0.63 eV, where 0.5 was allowed and predicting no change gives 1.03", "least_change_taken_as_resolved": "0.65 eV"}}, "failed": {"barrier for electrons": "an error in a change of 1.63 eV, against a bar of 0.50 and 1.60 for predicting no change"}}, "known_limit": "Against 12 measured cases on GaN and SiC, ten of this method's conduction edges were within about 0.8 eV, as often high as low. MgO's was about 3 eV too low, and that of an oxide of Al and Ti 1.5 eV too high. So a change in the barrier for electrons between insulators was no better than predicting none. Where our DFT code holds a lanthanide's 4f shell in the core, it uses pslibrary's PAW files with an added f projector. That projector was set by agreement with VASP, so a repeat in VASP isn't wholly independent.", "caveats": ["The learned potential treated Er as Y. DFT has Er with its 4f shell in the core, so the edges leave out any 4f levels.", "By our own rule, a cell is partly crystallised if its cations' strongest Bragg peak is over half a perfect crystal's. Glassy ones have 0.15 to 0.4 of it, and some lie between.", "The hybrid's gaps of these glasses can miss those of real films by about 2 eV either way. Silica's is 9.9 eV against a measured 8.9 (Afanas'ev and Stesmans, 2000), and MgO's barriers on GaN are 2.3 eV for holes and 0.1 for electrons, against a measured 1.2 and 2.8 (Supardan and colleagues, 2019)."], "against_photoemission": "This very pair wasn't compared. In the check's SiO₂ on 4H-SiC, the insulator's conduction edge over the channel's valence edge is 0.13 eV above one group's measured value, and the barrier for holes is 0.88 eV above one group's measured value. This design may miss by another amount.", "quench_ps": 13.8, "partly_crystallised": false, "strongest_bragg_peak_of_the_cations": 0.267, "barriers_ev": {"electrons": 1.79, "holes": 2.374}, "r2scan_gap_at_one_k_point_ev": 2.742, "largest_force_left_ev_angstrom": 0.053, "structure_from_learned_potential": {"lattice_angstrom": [[9.228, 5.328, 0.0], [-9.228, 5.328, 0.0], [0.0, 0.0, 45.159]], "sites_fractional": [["Si", 0.0008, 0.5013, 0.6063], ["Si", 0.1659, 0.8362, 0.6069], ["Si", 0.9961, 0.0004, 0.6073], ["Si", 0.1671, 0.3331, 0.6095], ["Si", 0.3316, 0.6664, 0.6054], ["Si", 0.3326, 0.1635, 0.6067], ["Si", 0.4991, 0.5024, 0.6066], ["Si", 0.6644, 0.8316, 0.6065], ["Si", 0.4993, 0.9948, 0.6068], ["Si", 0.6667, 0.3341, 0.6066], ["Si", 0.8289, 0.6673, 0.6074], ["Si", 0.8346, 0.172, 0.6079], ["C", 0.1638, 0.6685, 0.5929], ["C", 0.3343, 0.9987, 0.5926], ["C", 0.1665, 0.1667, 0.5938], ["C", 0.3314, 0.4977, 0.5931], ["C", 0.5002, 0.8321, 0.5921], ["C", 0.4994, 0.3337, 0.5942], ["C", 0.6654, 0.6669, 0.5919], ["C", 0.8298, 0.0026, 0.5939], ["C", 0.6657, 0.1663, 0.5937], ["C", 0.833, 0.5017, 0.5934], ["C", 0.9972, 0.8329, 0.5937], ["C", 0.0014, 0.3344, 0.5934], ["Si", 0.1657, 0.6669, 0.551], ["Si", 0.3334, 0.9995, 0.551], ["Si", 0.1666, 0.167, 0.5517], ["Si", 0.3327, 0.499, 0.5513], ["Si", 0.5004, 0.8332, 0.5507], ["Si", 0.4998, 0.3334, 0.5514], ["Si", 0.6664, 0.6668, 0.5507], ["Si", 0.8325, 0.0009, 0.5515], ["Si", 0.6667, 0.1664, 0.5513], ["Si", 0.8334, 0.5006, 0.5512], ["Si", 0.9993, 0.833, 0.5514], ["Si", 0.0005, 0.3332, 0.5514], ["C", 0.1667, 0.5, 0.5373], ["C", 0.3333, 0.8333, 0.5373], ["C", 0.1667, 1.0, 0.5373], ["C", 0.3333, 0.3333, 0.5373], ["C", 0.5, 0.6667, 0.5373], ["C", 0.5, 0.1667, 0.5373], ["C", 0.6667, 0.5, 0.5373], ["C", 0.8333, 0.8333, 0.5373], ["C", 0.6667, 1.0, 0.5373], ["C", 0.8333, 0.3333, 0.5373], ["C", 0.0, 0.6667, 0.5373], ["C", 0.0, 0.1667, 0.5373], ["Si", 0.1667, 0.5, 0.4953], ["Si", 0.3333, 0.8333, 0.4953], ["Si", 0.1667, 1.0, 0.4953], ["Si", 0.3333, 0.3333, 0.4953], ["Si", 0.5, 0.6667, 0.4953], ["Si", 0.5, 0.1667, 0.4953], ["Si", 0.6667, 0.5, 0.4953], ["Si", 0.8333, 0.8333, 0.4953], ["Si", 0.6667, 1.0, 0.4953], ["Si", 0.8333, 0.3333, 0.4953], ["Si", 0.0, 0.6667, 0.4953], ["Si", 0.0, 0.1667, 0.4953], ["C", 0.1667, 0.6667, 0.4814], ["C", 0.3333, 0.0, 0.4814], ["C", 0.1667, 0.1667, 0.4814], ["C", 0.3333, 0.5, 0.4814], ["C", 0.5, 0.8333, 0.4814], ["C", 0.5, 0.3333, 0.4814], ["C", 0.6667, 0.6667, 0.4814], ["C", 0.8333, 0.0, 0.4814], ["C", 0.6667, 0.1667, 0.4814], ["C", 0.8333, 0.5, 0.4814], ["C", 0.0, 0.8333, 0.4814], ["C", 0.0, 0.3333, 0.4814], ["Si", 0.1667, 0.6667, 0.4396], ["Si", 0.3333, 0.0, 0.4396], ["Si", 0.1667, 0.1667, 0.4396], ["Si", 0.3333, 0.5, 0.4396], ["Si", 0.5, 0.8333, 0.4396], ["Si", 0.5, 0.3333, 0.4396], ["Si", 0.6667, 0.6667, 0.4396], ["Si", 0.8333, 0.0, 0.4396], ["Si", 0.6667, 0.1667, 0.4396], ["Si", 0.8333, 0.5, 0.4396], ["Si", 0.0, 0.8333, 0.4396], ["Si", 0.0, 0.3333, 0.4396], ["C", 1.0, 0.5, 0.4258], ["C", 0.1667, 0.8333, 0.4258], ["C", 0.0, 0.0, 0.4258], ["C", 0.1667, 0.3333, 0.4258], ["C", 0.3333, 0.6667, 0.4258], ["C", 0.3333, 0.1667, 0.4258], ["C", 0.5, 0.5, 0.4258], ["C", 0.6667, 0.8333, 0.4258], ["C", 0.5, 1.0, 0.4258], ["C", 0.6667, 0.3333, 0.4258], ["C", 0.8333, 0.6667, 0.4258], ["C", 0.8333, 0.1667, 0.4258], ["Si", 1.0, 0.5, 0.3838], ["Si", 0.1667, 0.8333, 0.3838], ["Si", 0.0, 0.0, 0.3838], ["Si", 0.1667, 0.3333, 0.3838], ["Si", 0.3333, 0.6667, 0.3838], ["Si", 0.3333, 0.1667, 0.3838], ["Si", 0.5, 0.5, 0.3838], ["Si", 0.6667, 0.8333, 0.3838], ["Si", 0.5, 1.0, 0.3838], ["Si", 0.6667, 0.3333, 0.3838], ["Si", 0.8333, 0.6667, 0.3838], ["Si", 0.8333, 0.1667, 0.3838], ["C", 0.1667, 0.6667, 0.3699], ["C", 0.3333, 0.0, 0.3699], ["C", 0.1667, 0.1667, 0.3699], ["C", 0.3333, 0.5, 0.3699], ["C", 0.5, 0.8333, 0.3699], ["C", 0.5, 0.3333, 0.3699], ["C", 0.6667, 0.6667, 0.3699], ["C", 0.8333, 0.0, 0.3699], ["C", 0.6667, 0.1667, 0.3699], ["C", 0.8333, 0.5, 0.3699], ["C", 0.0, 0.8333, 0.3699], ["C", 0.0, 0.3333, 0.3699], ["H", 0.1667, 0.6667, 0.3462], ["H", 0.3333, 0.0, 0.3462], ["H", 0.1667, 0.1667, 0.3462], ["H", 0.3333, 0.5, 0.3462], ["H", 0.5, 0.8333, 0.3462], ["H", 0.5, 0.3333, 0.3462], ["H", 0.6667, 0.6667, 0.3462], ["H", 0.8333, 0.0, 0.3462], ["H", 0.6667, 0.1667, 0.3462], ["H", 0.8333, 0.5, 0.3462], ["H", 0.0, 0.8333, 0.3462], ["H", 0.0, 0.3333, 0.3462], ["Si", 0.0026, 0.506, 0.0011], ["Si", 0.1658, 0.8359, 0.9996], ["Si", 0.9973, 0.9964, 0.9985], ["Si", 0.1687, 0.3358, 0.001], ["Si", 0.3319, 0.6686, 0.9993], ["Si", 0.3351, 0.1702, 0.001], ["Si", 0.5, 0.505, 0.0008], ["Si", 0.6657, 0.8469, 0.9982], ["Si", 0.4953, 0.0049, 0.9992], ["Si", 0.6714, 0.34, 0.0003], ["Si", 0.8349, 0.6691, 0.0001], ["Si", 0.8349, 0.1725, 0.0017], ["C", 0.1671, 0.6698, 0.0144], ["C", 0.3319, 0.0041, 0.0143], ["C", 0.1648, 0.1657, 0.0132], ["C", 0.3336, 0.5023, 0.0146], ["C", 0.4989, 0.8388, 0.0132], ["C", 0.5034, 0.3381, 0.0139], ["C", 0.6676, 0.6752, 0.0113], ["C", 0.8351, 0.0041, 0.0136], ["C", 0.6656, 0.1706, 0.0136], ["C", 0.8342, 0.5033, 0.015], ["C", 0.9983, 0.8343, 0.0139], ["C", 0.003, 0.3382, 0.0137], ["Si", 0.1668, 0.6673, 0.0558], ["Si", 0.3331, 0.0005, 0.0558], ["Si", 0.1659, 0.1657, 0.0556], ["Si", 0.3333, 0.5005, 0.056], ["Si", 0.4998, 0.8344, 0.0552], ["Si", 0.5008, 0.3339, 0.056], ["Si", 0.6668, 0.6689, 0.055], ["Si", 0.8335, 0.0001, 0.0556], ["Si", 0.6659, 0.1671, 0.0558], ["Si", 0.8335, 0.5007, 0.0563], ["Si", 0.9998, 0.8335, 0.0556], ["Si", 0.001, 0.3345, 0.056], ["C", 0.1667, 0.5, 0.0696], ["C", 0.3333, 0.8333, 0.0696], ["C", 0.1667, 1.0, 0.0696], ["C", 0.3333, 0.3333, 0.0696], ["C", 0.5, 0.6667, 0.0696], ["C", 0.5, 0.1667, 0.0696], ["C", 0.6667, 0.5, 0.0696], ["C", 0.8333, 0.8333, 0.0696], ["C", 0.6667, 1.0, 0.0696], ["C", 0.8333, 0.3333, 0.0696], ["C", 0.0, 0.6667, 0.0696], ["C", 0.0, 0.1667, 0.0696], ["Si", 0.1667, 0.5, 0.1115], ["Si", 0.3333, 0.8333, 0.1115], ["Si", 0.1667, 1.0, 0.1115], ["Si", 0.3333, 0.3333, 0.1115], ["Si", 0.5, 0.6667, 0.1115], ["Si", 0.5, 0.1667, 0.1115], ["Si", 0.6667, 0.5, 0.1115], ["Si", 0.8333, 0.8333, 0.1115], ["Si", 0.6667, 1.0, 0.1115], ["Si", 0.8333, 0.3333, 0.1115], ["Si", 0.0, 0.6667, 0.1115], ["Si", 0.0, 0.1667, 0.1115], ["C", 0.1667, 0.6667, 0.1255], ["C", 0.3333, 0.0, 0.1255], ["C", 0.1667, 0.1667, 0.1255], ["C", 0.3333, 0.5, 0.1255], ["C", 0.5, 0.8333, 0.1255], ["C", 0.5, 0.3333, 0.1255], ["C", 0.6667, 0.6667, 0.1255], ["C", 0.8333, 0.0, 0.1255], ["C", 0.6667, 0.1667, 0.1255], ["C", 0.8333, 0.5, 0.1255], ["C", 0.0, 0.8333, 0.1255], ["C", 0.0, 0.3333, 0.1255], ["Si", 0.1667, 0.6667, 0.1673], ["Si", 0.3333, 0.0, 0.1673], ["Si", 0.1667, 0.1667, 0.1673], ["Si", 0.3333, 0.5, 0.1673], ["Si", 0.5, 0.8333, 0.1673], ["Si", 0.5, 0.3333, 0.1673], ["Si", 0.6667, 0.6667, 0.1673], ["Si", 0.8333, 0.0, 0.1673], ["Si", 0.6667, 0.1667, 0.1673], ["Si", 0.8333, 0.5, 0.1673], ["Si", 0.0, 0.8333, 0.1673], ["Si", 0.0, 0.3333, 0.1673], ["C", 1.0, 0.5, 0.1811], ["C", 0.1667, 0.8333, 0.1811], ["C", 0.0, 0.0, 0.1811], ["C", 0.1667, 0.3333, 0.1811], ["C", 0.3333, 0.6667, 0.1811], ["C", 0.3333, 0.1667, 0.1811], ["C", 0.5, 0.5, 0.1811], ["C", 0.6667, 0.8333, 0.1811], ["C", 0.5, 1.0, 0.1811], ["C", 0.6667, 0.3333, 0.1811], ["C", 0.8333, 0.6667, 0.1811], ["C", 0.8333, 0.1667, 0.1811], ["Si", 1.0, 0.5, 0.223], ["Si", 0.1667, 0.8333, 0.223], ["Si", 0.0, 0.0, 0.223], ["Si", 0.1667, 0.3333, 0.223], ["Si", 0.3333, 0.6667, 0.223], ["Si", 0.3333, 0.1667, 0.223], ["Si", 0.5, 0.5, 0.223], ["Si", 0.6667, 0.8333, 0.223], ["Si", 0.5, 1.0, 0.223], ["Si", 0.6667, 0.3333, 0.223], ["Si", 0.8333, 0.6667, 0.223], ["Si", 0.8333, 0.1667, 0.223], ["C", 0.1667, 0.6667, 0.237], ["C", 0.3333, 0.0, 0.237], ["C", 0.1667, 0.1667, 0.237], ["C", 0.3333, 0.5, 0.237], ["C", 0.5, 0.8333, 0.237], ["C", 0.5, 0.3333, 0.237], ["C", 0.6667, 0.6667, 0.237], ["C", 0.8333, 0.0, 0.237], ["C", 0.6667, 0.1667, 0.237], ["C", 0.8333, 0.5, 0.237], ["C", 0.0, 0.8333, 0.237], ["C", 0.0, 0.3333, 0.237], ["H", 0.1667, 0.6667, 0.2607], ["H", 0.3333, 0.0, 0.2607], ["H", 0.1667, 0.1667, 0.2607], ["H", 0.3333, 0.5, 0.2607], ["H", 0.5, 0.8333, 0.2607], ["H", 0.5, 0.3333, 0.2607], ["H", 0.6667, 0.6667, 0.2607], ["H", 0.8333, 0.0, 0.2607], ["H", 0.6667, 0.1667, 0.2607], ["H", 0.8333, 0.5, 0.2607], ["H", 0.0, 0.8333, 0.2607], ["H", 0.0, 0.3333, 0.2607], ["O", 0.2788, 0.2022, 0.8665], ["Si", 0.1737, 0.7145, 0.7421], ["O", 0.8418, 0.2031, 0.6455], ["O", 0.0631, 0.6201, 0.7691], ["Si", 0.4804, 0.9349, 0.6776], ["O", 0.3677, 0.0076, 0.9001], ["O", 0.6943, 0.3629, 0.9622], ["O", 0.7174, 0.2114, 0.7395], ["O", 0.1673, 0.1947, 0.7316], ["O", 0.8767, 0.8188, 0.9072], ["O", 0.9485, 0.6853, 0.8624], ["Si", 0.8441, 0.0123, 0.8381], ["O", 0.9475, 0.9532, 0.8487], ["O", 0.1281, 0.7541, 0.9033], ["Si", 0.8048, 0.232, 0.8122], ["Si", 0.9949, 0.6135, 0.8889], ["O", 0.8008, 0.663, 0.644], ["O", 0.9091, 0.1513, 0.8135], ["O", 0.5169, 0.5214, 0.6433], ["Er", 0.6569, 0.4412, 0.7052], ["O", 0.1621, 0.3335, 0.6457], ["O", 0.1205, 0.6066, 0.7139], ["O", 0.073, 0.3427, 0.7024], ["Er", 0.9333, 0.7234, 0.7721], ["O", 0.0882, 0.3458, 0.7596], ["O", 0.3361, 0.1468, 0.6429], ["Er", 0.5056, 0.7141, 0.7309], ["Er", 0.9356, 0.417, 0.7397], ["O", 0.118, 0.0689, 0.9108], ["O", 0.1281, 0.8371, 0.7371], ["Si", 0.1787, 0.3534, 0.7301], ["O", 0.8253, 0.3261, 0.8434], ["Er", 0.2819, 0.0709, 0.7301], ["Si", 0.2611, 0.0655, 0.7985], ["O", 0.7743, 0.0613, 0.864], ["Er", 0.3116, 0.8151, 0.9339], ["O", 0.1683, 0.8402, 0.9646], ["O", 0.6413, 0.0984, 0.8085], ["O", 0.7472, 0.6596, 0.809], ["Er", 0.8912, 0.2648, 0.8902], ["O", 0.3285, 0.6655, 0.9642], ["Si", 0.7083, 0.0678, 0.7259], ["O", 0.9822, 0.5019, 0.9647], ["Si", 0.7436, 0.0398, 0.9432], ["O", 0.6256, 0.2267, 0.8798], ["O", 0.2467, 0.9799, 0.8285], ["Si", 0.2482, 0.003, 0.6638], ["O", 0.6347, 0.0413, 0.6931], ["O", 0.1885, 0.3318, 0.9644], ["O", 0.8663, 0.0787, 0.722], ["Er", 0.1429, 0.9336, 0.8712], ["O", 0.1104, 0.3019, 0.8881], ["O", 0.9831, 0.0017, 0.6423], ["O", 0.3627, 0.9892, 0.6872], ["Si", 0.2066, 0.2307, 0.8947], ["Er", 0.2205, 0.5486, 0.6776], ["Er", 0.7515, 0.7037, 0.8618], ["O", 0.5018, 0.9792, 0.6427], ["O", 0.6637, 0.4728, 0.8649], ["Er", 0.515, 0.18, 0.9265], ["O", 0.3314, 0.4928, 0.7212], ["O", 0.3912, 0.8098, 0.837], ["O", 0.7035, 0.8718, 0.8225], ["Si", 0.337, 0.344, 0.9521], ["O", 0.3456, 0.3327, 0.9168], ["O", 0.3134, 0.2372, 0.7992], ["Er", 0.5238, 0.9749, 0.8707], ["O", 0.1056, 0.9883, 0.7802], ["Si", 0.6576, 0.6679, 0.6574], ["O", 0.9839, 0.9746, 0.9623], ["Er", 0.6026, 0.2748, 0.7724], ["O", 0.6726, 0.8877, 0.9619], ["O", 0.6448, 0.6478, 0.6931], ["O", 0.3825, 0.0521, 0.7766], ["Si", 0.6787, 0.3398, 0.8524], ["Er", 0.3079, 0.6216, 0.8653], ["O", 0.9869, 0.4866, 0.6436], ["O", 0.4911, 0.2771, 0.7305], ["O", 0.6143, 0.9392, 0.7488], ["Er", 0.4312, 0.3728, 0.8369], ["O", 0.8309, 0.1758, 0.9657], ["Er", 0.986, 0.0984, 0.7661], ["O", 0.8748, 0.0573, 0.9215], ["O", 0.8627, 0.5076, 0.9143], ["O", 0.6887, 0.3389, 0.6433], ["O", 0.0497, 0.5044, 0.8784], ["O", 0.3229, 0.6682, 0.6402], ["Si", 0.6931, 0.7641, 0.7944], ["O", 0.8411, 0.3464, 0.7867], ["O", 0.4748, 0.5758, 0.8538], ["O", 0.6657, 0.0911, 0.9193], ["Si", 0.8359, 0.3491, 0.6577], ["O", 0.3487, 0.2005, 0.9638], ["O", 0.8161, 0.8564, 0.7694], ["Si", 0.848, 0.5123, 0.9501], ["O", 0.1565, 0.036, 0.6873], ["O", 0.532, 0.6983, 0.7815], ["Er", 0.0176, 0.1366, 0.6791], ["O", 0.486, 0.0174, 0.9633], ["O", 0.1735, 0.857, 0.6435], ["Er", 0.466, 0.8854, 0.7917], ["O", 0.481, 0.4852, 0.9643], ["O", 0.6606, 0.8109, 0.6432], ["O", 0.4258, 0.7758, 0.691], ["O", 0.3368, 0.7644, 0.752], ["O", 0.826, 0.3833, 0.6916], ["O", 0.7761, 0.5158, 0.7459], ["Si", 0.9567, 0.9628, 0.9262], ["O", 0.5857, 0.3053, 0.8221], ["O", 0.4295, 0.7782, 0.8968], ["O", 0.8358, 0.6465, 0.9638]]}, "structure_after_r2scan": {"lattice_angstrom": [[9.228, 5.328, 0.0], [-9.228, 5.328, 0.0], [0.0, 0.0, 45.159]], "sites_fractional": [["Si", 0.9999, 0.499, 0.6065], ["Si", 0.1655, 0.8341, 0.6069], ["Si", 0.996, 0.9986, 0.6076], ["Si", 0.1666, 0.3309, 0.6097], ["Si", 0.3298, 0.6637, 0.606], ["Si", 0.332, 0.1607, 0.6071], ["Si", 0.4982, 0.4999, 0.6066], ["Si", 0.6638, 0.8284, 0.607], ["Si", 0.4992, 0.9921, 0.607], ["Si", 0.6662, 0.3319, 0.6068], ["Si", 0.8286, 0.6646, 0.6072], ["Si", 0.8337, 0.1697, 0.608], ["C", 0.163, 0.6665, 0.5931], ["C", 0.3344, 0.9968, 0.5928], ["C", 0.1665, 0.1648, 0.594], ["C", 0.3308, 0.4961, 0.5933], ["C", 0.4993, 0.8292, 0.5926], ["C", 0.4985, 0.3312, 0.5944], ["C", 0.665, 0.6647, 0.592], ["C", 0.8292, 0.0001, 0.5942], ["C", 0.6646, 0.164, 0.5938], ["C", 0.8325, 0.4995, 0.5933], ["C", 0.9969, 0.8312, 0.5938], ["C", 0.0011, 0.3325, 0.5935], ["Si", 0.1654, 0.6666, 0.5512], ["Si", 0.3335, 0.9992, 0.5512], ["Si", 0.1667, 0.1667, 0.5518], ["Si", 0.3326, 0.4987, 0.5515], ["Si", 0.5002, 0.8326, 0.5511], ["Si", 0.4996, 0.3329, 0.5515], ["Si", 0.6663, 0.6665, 0.5508], ["Si", 0.8322, 0.0003, 0.5517], ["Si", 0.6664, 0.1659, 0.5515], ["Si", 0.8334, 0.5003, 0.5513], ["Si", 0.9992, 0.8327, 0.5516], ["Si", 0.0006, 0.3329, 0.5516], ["C", 0.1667, 0.5, 0.5373], ["C", 0.3333, 0.8333, 0.5373], ["C", 0.1667, 1.0, 0.5373], ["C", 0.3333, 0.3333, 0.5373], ["C", 0.5, 0.6667, 0.5373], ["C", 0.5, 0.1667, 0.5373], ["C", 0.6667, 0.5, 0.5373], ["C", 0.8333, 0.8333, 0.5373], ["C", 0.6667, 1.0, 0.5373], ["C", 0.8333, 0.3333, 0.5373], ["C", 0.0, 0.6667, 0.5373], ["C", 0.0, 0.1667, 0.5373], ["Si", 0.1667, 0.5, 0.4953], ["Si", 0.3333, 0.8333, 0.4953], ["Si", 0.1667, 1.0, 0.4953], ["Si", 0.3333, 0.3333, 0.4953], ["Si", 0.5, 0.6667, 0.4953], ["Si", 0.5, 0.1667, 0.4953], ["Si", 0.6667, 0.5, 0.4953], ["Si", 0.8333, 0.8333, 0.4953], ["Si", 0.6667, 1.0, 0.4953], ["Si", 0.8333, 0.3333, 0.4953], ["Si", 0.0, 0.6667, 0.4953], ["Si", 0.0, 0.1667, 0.4953], ["C", 0.1667, 0.6667, 0.4814], ["C", 0.3333, 0.0, 0.4814], ["C", 0.1667, 0.1667, 0.4814], ["C", 0.3333, 0.5, 0.4814], ["C", 0.5, 0.8333, 0.4814], ["C", 0.5, 0.3333, 0.4814], ["C", 0.6667, 0.6667, 0.4814], ["C", 0.8333, 0.0, 0.4814], ["C", 0.6667, 0.1667, 0.4814], ["C", 0.8333, 0.5, 0.4814], ["C", 0.0, 0.8333, 0.4814], ["C", 0.0, 0.3333, 0.4814], ["Si", 0.1667, 0.6667, 0.4396], ["Si", 0.3333, 0.0, 0.4396], ["Si", 0.1667, 0.1667, 0.4396], ["Si", 0.3333, 0.5, 0.4396], ["Si", 0.5, 0.8333, 0.4396], ["Si", 0.5, 0.3333, 0.4396], ["Si", 0.6667, 0.6667, 0.4396], ["Si", 0.8333, 0.0, 0.4396], ["Si", 0.6667, 0.1667, 0.4396], ["Si", 0.8333, 0.5, 0.4396], ["Si", 0.0, 0.8333, 0.4396], ["Si", 0.0, 0.3333, 0.4396], ["C", 1.0, 0.5, 0.4258], ["C", 0.1667, 0.8333, 0.4258], ["C", 0.0, 0.0, 0.4258], ["C", 0.1667, 0.3333, 0.4258], ["C", 0.3333, 0.6667, 0.4258], ["C", 0.3333, 0.1667, 0.4258], ["C", 0.5, 0.5, 0.4258], ["C", 0.6667, 0.8333, 0.4258], ["C", 0.5, 1.0, 0.4258], ["C", 0.6667, 0.3333, 0.4258], ["C", 0.8333, 0.6667, 0.4258], ["C", 0.8333, 0.1667, 0.4258], ["Si", 1.0, 0.5, 0.3838], ["Si", 0.1667, 0.8333, 0.3838], ["Si", 0.0, 0.0, 0.3838], ["Si", 0.1667, 0.3333, 0.3838], ["Si", 0.3333, 0.6667, 0.3838], ["Si", 0.3333, 0.1667, 0.3838], ["Si", 0.5, 0.5, 0.3838], ["Si", 0.6667, 0.8333, 0.3838], ["Si", 0.5, 1.0, 0.3838], ["Si", 0.6667, 0.3333, 0.3838], ["Si", 0.8333, 0.6667, 0.3838], ["Si", 0.8333, 0.1667, 0.3838], ["C", 0.1667, 0.6667, 0.3699], ["C", 0.3333, 0.0, 0.3699], ["C", 0.1667, 0.1667, 0.3699], ["C", 0.3333, 0.5, 0.3699], ["C", 0.5, 0.8333, 0.3699], ["C", 0.5, 0.3333, 0.3699], ["C", 0.6667, 0.6667, 0.3699], ["C", 0.8333, 0.0, 0.3699], ["C", 0.6667, 0.1667, 0.3699], ["C", 0.8333, 0.5, 0.3699], ["C", 0.0, 0.8333, 0.3699], ["C", 0.0, 0.3333, 0.3699], ["H", 0.1667, 0.6667, 0.3462], ["H", 0.3333, 0.0, 0.3462], ["H", 0.1667, 0.1667, 0.3462], ["H", 0.3333, 0.5, 0.3462], ["H", 0.5, 0.8333, 0.3462], ["H", 0.5, 0.3333, 0.3462], ["H", 0.6667, 0.6667, 0.3462], ["H", 0.8333, 0.0, 0.3462], ["H", 0.6667, 0.1667, 0.3462], ["H", 0.8333, 0.5, 0.3462], ["H", 0.0, 0.8333, 0.3462], ["H", 0.0, 0.3333, 0.3462], ["Si", 0.003, 0.5041, 0.001], ["Si", 0.1674, 0.8338, 0.9988], ["Si", 0.9991, 0.9949, 0.9982], ["Si", 0.1695, 0.3342, 0.0004], ["Si", 0.3329, 0.6672, 0.999], ["Si", 0.3361, 0.1686, 0.0004], ["Si", 0.4999, 0.5027, 0.0002], ["Si", 0.6672, 0.8436, 0.9982], ["Si", 0.4967, 0.003, 0.9989], ["Si", 0.6717, 0.3383, 0.0001], ["Si", 0.8353, 0.6674, 0.9999], ["Si", 0.8352, 0.1697, 0.0011], ["C", 0.1679, 0.6682, 0.0142], ["C", 0.333, 0.0026, 0.0138], ["C", 0.1658, 0.1643, 0.0129], ["C", 0.3342, 0.5011, 0.0143], ["C", 0.5002, 0.8371, 0.013], ["C", 0.5039, 0.3365, 0.0136], ["C", 0.6678, 0.6726, 0.0112], ["C", 0.8364, 0.0024, 0.0134], ["C", 0.6668, 0.1692, 0.0132], ["C", 0.8345, 0.5017, 0.0149], ["C", 0.9998, 0.8328, 0.0135], ["C", 0.0031, 0.3359, 0.0132], ["Si", 0.1669, 0.667, 0.0555], ["Si", 0.3331, 0.0003, 0.0555], ["Si", 0.166, 0.1653, 0.0554], ["Si", 0.3333, 0.5004, 0.0557], ["Si", 0.4999, 0.8341, 0.0551], ["Si", 0.5009, 0.3336, 0.0557], ["Si", 0.6667, 0.6682, 0.0549], ["Si", 0.8339, 0.9998, 0.0554], ["Si", 0.666, 0.1669, 0.0555], ["Si", 0.8335, 0.5003, 0.0562], ["Si", 0.0001, 0.8331, 0.0553], ["Si", 0.0011, 0.334, 0.0557], ["C", 0.1667, 0.5, 0.0696], ["C", 0.3333, 0.8333, 0.0696], ["C", 0.1667, 1.0, 0.0696], ["C", 0.3333, 0.3333, 0.0696], ["C", 0.5, 0.6667, 0.0696], ["C", 0.5, 0.1667, 0.0696], ["C", 0.6667, 0.5, 0.0696], ["C", 0.8333, 0.8333, 0.0696], ["C", 0.6667, 1.0, 0.0696], ["C", 0.8333, 0.3333, 0.0696], ["C", 0.0, 0.6667, 0.0696], ["C", 0.0, 0.1667, 0.0696], ["Si", 0.1667, 0.5, 0.1115], ["Si", 0.3333, 0.8333, 0.1115], ["Si", 0.1667, 1.0, 0.1115], ["Si", 0.3333, 0.3333, 0.1115], ["Si", 0.5, 0.6667, 0.1115], ["Si", 0.5, 0.1667, 0.1115], ["Si", 0.6667, 0.5, 0.1115], ["Si", 0.8333, 0.8333, 0.1115], ["Si", 0.6667, 1.0, 0.1115], ["Si", 0.8333, 0.3333, 0.1115], ["Si", 0.0, 0.6667, 0.1115], ["Si", 0.0, 0.1667, 0.1115], ["C", 0.1667, 0.6667, 0.1255], ["C", 0.3333, 0.0, 0.1255], ["C", 0.1667, 0.1667, 0.1255], ["C", 0.3333, 0.5, 0.1255], ["C", 0.5, 0.8333, 0.1255], ["C", 0.5, 0.3333, 0.1255], ["C", 0.6667, 0.6667, 0.1255], ["C", 0.8333, 0.0, 0.1255], ["C", 0.6667, 0.1667, 0.1255], ["C", 0.8333, 0.5, 0.1255], ["C", 0.0, 0.8333, 0.1255], ["C", 0.0, 0.3333, 0.1255], ["Si", 0.1667, 0.6667, 0.1673], ["Si", 0.3333, 0.0, 0.1673], ["Si", 0.1667, 0.1667, 0.1673], ["Si", 0.3333, 0.5, 0.1673], ["Si", 0.5, 0.8333, 0.1673], ["Si", 0.5, 0.3333, 0.1673], ["Si", 0.6667, 0.6667, 0.1673], ["Si", 0.8333, 0.0, 0.1673], ["Si", 0.6667, 0.1667, 0.1673], ["Si", 0.8333, 0.5, 0.1673], ["Si", 0.0, 0.8333, 0.1673], ["Si", 0.0, 0.3333, 0.1673], ["C", 1.0, 0.5, 0.1811], ["C", 0.1667, 0.8333, 0.1811], ["C", 0.0, 0.0, 0.1811], ["C", 0.1667, 0.3333, 0.1811], ["C", 0.3333, 0.6667, 0.1811], ["C", 0.3333, 0.1667, 0.1811], ["C", 0.5, 0.5, 0.1811], ["C", 0.6667, 0.8333, 0.1811], ["C", 0.5, 1.0, 0.1811], ["C", 0.6667, 0.3333, 0.1811], ["C", 0.8333, 0.6667, 0.1811], ["C", 0.8333, 0.1667, 0.1811], ["Si", 1.0, 0.5, 0.223], ["Si", 0.1667, 0.8333, 0.223], ["Si", 0.0, 0.0, 0.223], ["Si", 0.1667, 0.3333, 0.223], ["Si", 0.3333, 0.6667, 0.223], ["Si", 0.3333, 0.1667, 0.223], ["Si", 0.5, 0.5, 0.223], ["Si", 0.6667, 0.8333, 0.223], ["Si", 0.5, 1.0, 0.223], ["Si", 0.6667, 0.3333, 0.223], ["Si", 0.8333, 0.6667, 0.223], ["Si", 0.8333, 0.1667, 0.223], ["C", 0.1667, 0.6667, 0.237], ["C", 0.3333, 0.0, 0.237], ["C", 0.1667, 0.1667, 0.237], ["C", 0.3333, 0.5, 0.237], ["C", 0.5, 0.8333, 0.237], ["C", 0.5, 0.3333, 0.237], ["C", 0.6667, 0.6667, 0.237], ["C", 0.8333, 0.0, 0.237], ["C", 0.6667, 0.1667, 0.237], ["C", 0.8333, 0.5, 0.237], ["C", 0.0, 0.8333, 0.237], ["C", 0.0, 0.3333, 0.237], ["H", 0.1667, 0.6667, 0.2607], ["H", 0.3333, 0.0, 0.2607], ["H", 0.1667, 0.1667, 0.2607], ["H", 0.3333, 0.5, 0.2607], ["H", 0.5, 0.8333, 0.2607], ["H", 0.5, 0.3333, 0.2607], ["H", 0.6667, 0.6667, 0.2607], ["H", 0.8333, 0.0, 0.2607], ["H", 0.6667, 0.1667, 0.2607], ["H", 0.8333, 0.5, 0.2607], ["H", 0.0, 0.8333, 0.2607], ["H", 0.0, 0.3333, 0.2607], ["O", 0.2921, 0.1944, 0.866], ["Si", 0.1832, 0.7029, 0.7427], ["O", 0.8404, 0.2005, 0.6455], ["O", 0.0685, 0.6063, 0.769], ["Si", 0.4837, 0.9274, 0.6777], ["O", 0.3781, 0.0035, 0.8996], ["O", 0.6952, 0.3596, 0.9616], ["O", 0.731, 0.1999, 0.7402], ["O", 0.1748, 0.1881, 0.7314], ["O", 0.8852, 0.8137, 0.9063], ["O", 0.9606, 0.6792, 0.8625], ["Si", 0.8504, 0.0014, 0.8371], ["O", 0.9519, 0.94, 0.8479], ["O", 0.1407, 0.7485, 0.9026], ["Si", 0.8156, 0.2231, 0.8108], ["Si", 0.0039, 0.6059, 0.8895], ["O", 0.8001, 0.6575, 0.6438], ["O", 0.9183, 0.1411, 0.8125], ["O", 0.5148, 0.5171, 0.6432], ["Er", 0.6622, 0.4346, 0.7072], ["O", 0.1633, 0.3295, 0.6461], ["O", 0.1285, 0.5963, 0.7143], ["O", 0.0758, 0.3344, 0.7027], ["Er", 0.9414, 0.7104, 0.7712], ["O", 0.0881, 0.332, 0.7595], ["O", 0.3348, 0.1414, 0.6434], ["Er", 0.5081, 0.7026, 0.7306], ["Er", 0.9408, 0.4084, 0.7399], ["O", 0.125, 0.0598, 0.9096], ["O", 0.1407, 0.828, 0.7381], ["Si", 0.1821, 0.3447, 0.7303], ["O", 0.8343, 0.3115, 0.8429], ["Er", 0.286, 0.0618, 0.731], ["Si", 0.2744, 0.0566, 0.7982], ["O", 0.7767, 0.0477, 0.8628], ["Er", 0.3179, 0.8128, 0.9338], ["O", 0.1733, 0.8361, 0.9638], ["O", 0.6532, 0.0899, 0.8054], ["O", 0.7636, 0.6549, 0.809], ["Er", 0.8955, 0.2502, 0.8887], ["O", 0.3315, 0.6656, 0.9638], ["Si", 0.7168, 0.0565, 0.7253], ["O", 0.9828, 0.5003, 0.9646], ["Si", 0.7494, 0.031, 0.9427], ["O", 0.6419, 0.2224, 0.8808], ["O", 0.2463, 0.9663, 0.8283], ["Si", 0.2511, 0.9968, 0.6643], ["O", 0.6386, 0.0334, 0.6931], ["O", 0.1898, 0.3287, 0.9638], ["O", 0.8735, 0.0645, 0.7207], ["Er", 0.1508, 0.9244, 0.871], ["O", 0.1057, 0.278, 0.884], ["O", 0.9854, 0.0002, 0.6427], ["O", 0.3653, 0.9809, 0.6876], ["Si", 0.2113, 0.2207, 0.893], ["Er", 0.2262, 0.539, 0.678], ["Er", 0.7674, 0.6954, 0.8612], ["O", 0.5033, 0.974, 0.643], ["O", 0.6759, 0.4654, 0.8633], ["Er", 0.5261, 0.1703, 0.9266], ["O", 0.3347, 0.4834, 0.721], ["O", 0.4097, 0.8071, 0.837], ["O", 0.7117, 0.8649, 0.8201], ["Si", 0.3377, 0.34, 0.9513], ["O", 0.3413, 0.3313, 0.9159], ["O", 0.341, 0.2313, 0.7991], ["Er", 0.531, 0.9664, 0.8716], ["O", 0.1248, 0.9933, 0.7782], ["Si", 0.6573, 0.6599, 0.6577], ["O", 0.9894, 0.9725, 0.9618], ["Er", 0.606, 0.2518, 0.7731], ["O", 0.6768, 0.8803, 0.9617], ["O", 0.6447, 0.6353, 0.6933], ["O", 0.3929, 0.035, 0.7768], ["Si", 0.6903, 0.3294, 0.8523], ["Er", 0.3224, 0.6199, 0.8645], ["O", 0.9852, 0.4834, 0.6438], ["O", 0.4998, 0.2627, 0.7316], ["O", 0.6215, 0.9257, 0.7478], ["Er", 0.4458, 0.3641, 0.8372], ["O", 0.8308, 0.1688, 0.9649], ["Er", 0.9923, 0.0861, 0.7645], ["O", 0.8818, 0.0517, 0.9209], ["O", 0.8677, 0.5113, 0.9144], ["O", 0.689, 0.337, 0.6434], ["O", 0.0532, 0.4911, 0.8801], ["O", 0.3162, 0.6613, 0.6407], ["Si", 0.7066, 0.7547, 0.7933], ["O", 0.8485, 0.3417, 0.7865], ["O", 0.48, 0.5653, 0.8533], ["O", 0.6662, 0.0743, 0.9186], ["Si", 0.835, 0.3457, 0.658], ["O", 0.3511, 0.1977, 0.963], ["O", 0.8313, 0.8471, 0.7686], ["Si", 0.849, 0.5106, 0.9499], ["O", 0.1604, 0.0284, 0.6884], ["O", 0.5463, 0.6866, 0.7798], ["Er", 0.0286, 0.1326, 0.6793], ["O", 0.4883, 0.0138, 0.9627], ["O", 0.1736, 0.8532, 0.6435], ["Er", 0.4827, 0.874, 0.7913], ["O", 0.4807, 0.4815, 0.9637], ["O", 0.6601, 0.804, 0.6438], ["O", 0.4303, 0.7677, 0.6913], ["O", 0.3446, 0.7474, 0.7532], ["O", 0.8251, 0.3766, 0.6922], ["O", 0.7884, 0.5126, 0.7457], ["Si", 0.9642, 0.9568, 0.9257], ["O", 0.593, 0.2873, 0.8227], ["O", 0.4349, 0.7721, 0.8967], ["O", 0.8353, 0.6438, 0.9636]]}, "definitions": "The barrier for holes is the channel's valence edge less the insulator's, and that for electrons is the insulator's conduction edge less the channel's. By our own rule, the glass's valence edge passes over one filled level for every 20 anions, which in oxides usually puts it 0.2 to 0.7 eV under the highest, and with nitrogen can put it further. Its conduction edge passes over up to as many empty levels that are spread over fewer than ten atoms.", "run_times": ["r²SCAN and HSE06 on the channel's crystal in our DFT code (8 atoms): 8 s on 16 vCPUs (Intel Xeon).", "melt, quench and vibrations of the glass with PET-MAD, 6 runs (110 atoms): 1,765 to 1,879 s each on 4 vCPUs (AMD EPYC).", "r²SCAN relaxation of the glass in our DFT code, 6 runs (110 atoms): 159 to 420 s each on 16 vCPUs (AMD EPYC, Intel Xeon).", "levels of the glass in our DFT code, once with HSE06 and twice with dielectric-dependent PBE0, 6 runs (110 atoms): 327 to 532 s each on 16 vCPUs (AMD EPYC, Intel Xeon).", "melt and quench of the insulator on the channel with PET-MAD, 10 runs (279 atoms): 1,216 to 1,776 s each on 16 vCPUs (AMD EPYC).", "r²SCAN relaxation of the stack in our DFT code, 10 runs (375 atoms): 235 to 571 s each on 16 vCPUs (AMD EPYC, Intel Xeon)."]}